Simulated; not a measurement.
{"formula": "Zr4AlC2Se", "space_group": "P-6m2", "property": "electric field gradients and quadrupole couplings", "method": {"name": "r²SCAN", "program": "dft", "known_error": "In our tests on 74 crystals, 83 quadrupole couplings of various elements lay typically 10% from the measured ones, and within 25% four times in five, though small ones can be far off."}, "notes": ["The gradients are for atoms at rest. Vzz is the tensor's principal value of largest size. A coupling is the size of eQVzz/h, for the isotope's tabulated quadrupole moment Q (Stone, IAEA, INDC(NDS)-0833, 2021). A site's number counts its element's sites in the structure's order.", "At Zr1, Zr2, C and Se, a coarser mesh of k-points may change the gradient by up to a quarter, or by 0.04 × 10²¹ V/m² where it is small."], "structure": {"cell": {"a": 3.401, "c": 13.552}, "sites": [["Zr", "2g", 0, 0, 0.3552], ["Zr", "2h", "1/3", "2/3", 0.1728], ["Al", "1a", 0, 0, 0], ["C", "2i", "2/3", "1/3", 0.2645], ["Se", "1d", "1/3", "2/3", 0.5]], "relaxed_in": "r²SCAN", "starting_structure": "a calculated one from the Open Quantum Materials Database"}, "values": {"sites": {"Zr1": {"Vzz_1e21_V_per_m2": 1.35, "asymmetry": 0.0, "isotope": "91Zr", "quadrupole_coupling_size_MHz": 5.74, "highest_NQR_line_MHz": 1.72}, "Zr2": {"Vzz_1e21_V_per_m2": 3.74, "asymmetry": 0.0, "isotope": "91Zr", "quadrupole_coupling_size_MHz": 15.9, "highest_NQR_line_MHz": 4.77}, "Al": {"Vzz_1e21_V_per_m2": -5.47, "asymmetry": 0.0, "Vzz_axis": "along c", "isotope": "27Al", "quadrupole_coupling_size_MHz": 19.4, "highest_NQR_line_MHz": 5.81}, "C": {"Vzz_1e21_V_per_m2": 0.26, "asymmetry": 0.0}, "Se": {"Vzz_1e21_V_per_m2": 8.52, "asymmetry": 0.0}}}, "ground_state": {"method": "r²SCAN", "program": "dft", "energy_above_hull_meV_per_atom": 33, "magnetic_order": "none"}, "notes_on_the_results": {"notes": ["By Löwdin's projections, Al's p orbital along the axis of Vzz holds 1.05 electrons, and the two across it 0.64 each on average. These counts move charge from anions to cations, so they compare only between sites with like neighbours, and to about 0.03 electron. In our tests such counts followed large changes of a gradient, but not always those of about 10%."]}, "run_times": {"this_property": ["r²SCAN single point with electric field gradients (8 atoms, 3,456 k-points): 16 s on 16 vCPUs (AMD EPYC).", "r²SCAN single point with electric field gradients (8 atoms, 1,805 k-points): 27 s on 4 vCPUs (AMD EPYC).", "r²SCAN single point (8 atoms, 900 k-points): 25 s on 4 vCPUs (AMD EPYC).", "Together these used 7.7 vCPU-minutes."]}}